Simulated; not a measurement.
{"formula": "Y2Ti2O5Te2", "space_group": "I4/mmm", "property": "one free layer's structure and bands, and the energy to peel it off the crystal", "method": {"name": "r²SCAN+rVV10", "program": "dft", "known_error": "In our tests its exfoliation energies lay within the wide scatter of measurements for three crystals and 35% under the one measurement for a fourth, and of gapless layers only graphene has been compared, whose work function it put 0.3 eV too low."}, "notes": ["The layer's values leave out spin–orbit coupling.", "The shortest contact between the crystal's layers is Te–Te.", "The layer was relaxed with about 14 Å of vacuum between its images, keeping its symmetry, and wasn't tested for distortions or unstable vibrations. Its cell is converged to about 0.3% by its stress, with any steps made between relaxations in fixed cells.", "The space group and the ground state are the bulk crystal's, as are the sizes of the errors in the later notes, though their warnings about the method hold for the layer too."], "caution": "Some of these results are doubtful; see the notes after them.", "structure": {"free_layer": {"layer_group_in_its_standard_setting": "p4/mmm", "cell": {"a": 3.832, "b": 3.832, "gamma": 90.0}, "columns": ["element", "x", "y", "height_Å"], "atoms": [["Y", 0.0, 0.0, -3.659], ["Y", 0.0, 0.0, 3.659], ["Ti", 0.5, 0.5, -1.796], ["Ti", 0.5, 0.5, 1.796], ["O", 0.0, 0.5, -2.234], ["O", 0.5, 0.0, -2.234], ["O", 0.5, 0.5, 0.0], ["O", 0.0, 0.5, 2.234], ["O", 0.5, 0.0, 2.234], ["Te", 0.5, 0.5, -5.165], ["Te", 0.5, 0.5, 5.165]], "relaxed_in": "r²SCAN+rVV10"}, "bulk_crystal": {"cell": {"a": 3.832, "c": 26.764}, "sites": [["Y", "4e", 0, 0, 0.3633], ["Ti", "4e", 0, 0, 0.0671], ["O", "2a", 0, 0, 0], ["O", "8g", 0, 0.5, 0.0836], ["Te", "4e", 0, 0, 0.1928]], "relaxed_in": "r²SCAN+rVV10", "starting_structure": "a calculated one from the Alexandria database"}}, "values": {"exfoliation_energy_meV_per_Å2": 22.5, "exfoliation_energy_meV_per_atom": 30, "layer_band_gap_eV": 0.0, "layer_states_at_fermi_level_per_eV_per_atom": 0.25, "layer_band_overlap_eV": 0.11, "layer_work_function_eV": 5.69, "layer_magnetic_order": "none", "layer_thickness_between_outermost_nuclei_Å": 10.33, "layer_strain_when_freed_percent": 0.0, "layer_spacing_in_the_crystal_Å": 13.38, "shortest_contact_between_layers_Å": 4.09}, "ground_state": {"method": "r²SCAN+rVV10", "program": "dft", "energy_above_hull_meV_per_atom": 56, "magnetic_order": "none"}, "notes_on_the_results": {"notes": ["The layer's bands overlap only slightly, and the method makes gaps too narrow, so the real layer may have one.", "The remaining notes are on the crystal's structure and ground state.", "The ground state's bands, in r²SCAN+rVV10, touch or overlap only slightly, and that functional can close a real gap."]}, "run_times": {"this_property": ["r²SCAN+rVV10 single point, 4 runs (11 atoms): from 16 s (225 k-points, spin-polarised, cell with vacuum) to 36 s (1,125 k-points) on 16 vCPUs (AMD EPYC), summing to 92 s.", "r²SCAN+rVV10 single point, 2 runs (11 atoms, 225 k-points, cell with vacuum): 22 to 29 s each on 4 vCPUs (AMD EPYC).", "r²SCAN+rVV10 relaxation in a fixed cell, 2 runs (11 atoms, 225 k-points, cell with vacuum): 10 s (5 steps) and 13 s (4 steps) on 16 vCPUs (AMD EPYC).", "r²SCAN+rVV10 single point with band energies, 4 runs (11 atoms, 225 k-points, cell with vacuum): from 12 s (bands at 33 k-points) to 18 s (bands at 77 k-points) on 16 vCPUs (AMD EPYC), summing to 58 s.", "Together these used 50 vCPU-minutes."]}}